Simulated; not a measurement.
{"formula": "CaY2O4", "space_group": "Cmcm", "property": "effective masses", "method": {"name": "r²SCAN without spin–orbit coupling or phonons, as the bare bands' conductivity masses, averaged over each edge's carriers at 300 K", "program": "The DFT code and BoltzTraP2 26.3.1", "known_error": "In our tests against HSE06 with spin–orbit coupling, r²SCAN's mean masses were 8% off for the electrons of 12 semiconductors and 13% off for the holes of nine, which were mostly too light."}, "notes": ["A carrier's mass is the harmonic mean over directions.", "The distance to the next band is the least at one k-point, among the states within 0.1 eV of the edge.", "Coordinates of k are in the reciprocal axes of the conventional cell.", "The remaining notes are on the crystal's structure and ground state.", "The gap in r²SCAN is typically 20 to 30% too narrow, by our tests."], "caution": "The crystal's structure or ground state is in some doubt; see the notes after the results.", "structure": {"cell": {"a": 3.299, "b": 10.991, "c": 10.884}, "sites": [["Ca", "4c", 0, 0.1122, 0.25], ["Y", "8f", 0, 0.3677, 0.0745], ["O", "4a", 0, 0, 0], ["O", "4c", 0, 0.4673, 0.25], ["O", "8f", 0, 0.2673, 0.6133]], "relaxed_in": "r²SCAN", "starting_structure": "a calculated one from the Materials Project"}, "values": {"electron_mass_mₑ": 0.81, "electron_masses_by_direction_mₑ": {"along a": 0.52, "along b": 0.85, "along c": 1.7}, "electron_density_of_states_mass_mₑ": 0.91, "effective_density_of_conduction_states_at_300_K_per_cm3": 2.2e+19, "conduction_bottom_at": "zone-boundary point k = (0, 1, 0)", "distance_to_the_next_conduction_band_eV": 0.19, "hole_mass_mₑ": 1.9, "hole_masses_by_direction_mₑ": {"along c": 0.73, "along b": 8.6, "along a": 11}, "hole_density_of_states_mass_mₑ": 5.3, "effective_density_of_valence_states_at_300_K_per_cm3": 3.1e+20, "valence_top_at": "Γ", "distance_to_the_next_valence_band_eV": 0.06}, "ground_state": {"method": "r²SCAN", "program": "dft", "energy_above_hull_meV_per_atom": 74, "magnetic_order": "none"}, "notes_on_the_results": {"notes": ["The remaining notes are on the crystal's structure and ground state.", "Another structure of this formula, one from the Materials Project in space group Fd-3m, lies 17 meV per atom below the crystal."]}, "run_times": {"this_property": ["r²SCAN single point with band energies, 2 runs (14 atoms, 81 k-points): 10 s (bands at 10 k-points) and 17 s (bands at 68 k-points) on 4 vCPUs (AMD EPYC).", "r²SCAN single point with band energies, 4 runs (14 atoms, 81 k-points): from 11 s (bands at 258 k-points) to 24 s (bands at 320 k-points) on 16 vCPUs (AMD EPYC), summing to 68 s.", "BoltzTraP2, band interpolation and Boltzmann transport (14 atoms, 8 bands, 590 irreducible k-points): 25 s on 4 vCPUs (AMD EPYC).", "Together these used 22 vCPU-minutes."]}}